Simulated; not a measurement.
{"formula": "Tl2NpO4", "space_group": "I4/mmm", "property": "electric field gradients and quadrupole couplings", "method": {"name": "r²SCAN+U (U = 1 eV on Np)", "program": "dft", "known_error": "In our tests on 74 crystals, none a known magnet or with a U, 83 quadrupole couplings lay typically 10% from the measured ones, but small ones can be far off, and in four salts with nearly degenerate d orbitals Fe's Mössbauer splittings were mostly 1.6 to 3 times too large."}, "notes": ["The gradients are for atoms at rest. Vzz is the tensor's principal value of largest size. A coupling is the size of eQVzz/h, for the isotope's tabulated quadrupole moment Q (Stone, IAEA, INDC(NDS)-0833, 2021). A site's number counts its element's sites in the structure's order.", "Spin–orbit coupling is left out, which can move the gradients at and beside Tl and Np. In our tests it moved some heavy elements' by next to nothing, and Bi's in Bi₂Se₃ by over half.", "We haven't compared a gradient at Tl with measurement, so the known error doesn't cover it.", "The gradients are those of the magnetic state, whose order, uneven filling of the orbitals or slight distortion can give a site a gradient or an asymmetry that the structure's symmetry forbids. Where it makes a site's atoms differ, the largest is given. An NQR line leaves out the hyperfine field of that order, which would split it.", "The remaining notes are on the crystal's structure and ground state.", "The ground state's moments on neptunium are the spins alone, without the orbital moments that spin–orbit coupling brings. The real moments on neptunium, and their order, may be quite different, or they may vanish.", "With spin–orbit coupling a gap in r²SCAN+U is usually too narrow, so it needn't be nearer the real one than the gap without.", "r²SCAN+U can choose the wrong magnetic order, or give one to a crystal that really has none."], "caution": "The crystal's structure or ground state is in some doubt; see the notes after the results.", "structure": {"cell": {"a": 4.341, "c": 13.882}, "sites": [["Tl", "4e", 0, 0, 0.3501], ["Np", "2a", 0, 0, 0], ["O", "4c", 0, 0.5, 0], ["O", "4e", 0, 0, 0.1357]], "relaxed_in": "r²SCAN+U (U = 1 eV on Np)", "starting_structure": "a calculated one from the Alexandria database"}, "values": {"sites": {"Tl": {"Vzz_1e21_V_per_m2": -3.56, "asymmetry": 0.0}, "Np": {"Vzz_1e21_V_per_m2": null}, "O1": {"Vzz_1e21_V_per_m2": -3.47, "asymmetry": 0.29, "Vzz_axis": "along c", "isotope": "17O", "quadrupole_coupling_size_MHz": 2.15, "highest_NQR_line_MHz": 0.633}, "O2": {"Vzz_1e21_V_per_m2": 3.1, "asymmetry": 0.0, "Vzz_axis": "along c (towards a neighbouring Np)", "isotope": "17O", "quadrupole_coupling_size_MHz": 1.92, "highest_NQR_line_MHz": 0.576}}}, "ground_state": {"method": "r²SCAN+U", "program": "dft", "energy_above_hull_meV_per_atom": 0, "magnetic_order": "antiferromagnetic"}, "notes_on_the_results": {"notes": ["In 10²¹ V/m², Vzz comes out as +53.2 (asymmetry 0.00) at Np. That isn't given as a value, since the f shell may be partly filled, and this calculation can't be relied on for which of its orbitals are filled.", "By Löwdin's projections, O1's p orbital along the axis of Vzz holds 1.67 electrons, and the two across it 1.55 each on average; O2's p orbital along the axis of Vzz holds 1.47 electrons, and the two across it 1.59 each on average. These counts move charge from anions to cations, so they compare only between sites with like neighbours, and to about 0.03 electron. In our tests an imbalance of under 0.2 electron followed the gradient poorly.", "The remaining notes are on the crystal's structure and ground state.", "The electrons with a U may settle in several states, and this is the lowest that a search found in this cell."]}, "run_times": {"this_property": ["r²SCAN+U single point with electric field gradients (14 atoms, 144 k-points, spin-polarised): 31 s on 16 vCPUs (Intel Xeon).", "r²SCAN+U single point (14 atoms, 144 k-points, spin-polarised): 36 s on 16 vCPUs (Intel Xeon).", "Together these used 18 vCPU-minutes."]}}